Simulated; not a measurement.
{"formula": "YAs3S6", "space_group": "P2_1/m", "property": "refractive index and optical absorption", "method": {"name": "r²SCAN+rVV10 by independent particles, moved to HSE06's gap, without excitons, local fields, phonons or spin–orbit coupling", "program": "dft", "known_error": "In our tests on 54 crystals with direct gaps over 1.2 eV, it missed the refractive index measured below the gap by 3% on average, while Abbe numbers were about a quarter too high, and absorption near the edge was often only half the measured."}, "notes": ["Local fields would lower the index and the absorption most for light polarised perpendicular to its chains.", "The onsets share the error of HSE06's gap. In our tests on 150 semiconductors to which it gave 1 to 4 eV, HSE06 missed the measured gap by 0.3 eV on average, and was up to about 1 eV too narrow in ionic ones.", "Coordinates of k are in the reciprocal axes of the conventional cell."], "caution": "Some of these results are doubtful; see the notes after them.", "values": {"refractive_index_at_long_wavelengths": 3.08, "electronic_permittivity": 9.46, "refractive_index_at_589_nm": 3.67, "refractive_index_at_589_nm_by_polarisation": {"at 30° from a": 3.06, "at 44° from c": 3.81, "along b": 4.07}, "birefringence_at_long_wavelengths": 0.476, "birefringence_at_589_nm": 1.009, "abbe_number": null, "onset_of_direct_absorption_at_1_per_μm_eV": 1.83, "onset_above_band_gap_eV": 0.49, "onset_of_direct_absorption_at_10_per_μm_eV": 2.42, "direct_absorption_at_589_nm_per_μm": 4.0, "efficiency_of_an_ideal_solar_cell_0.5_μm_thick_by_direct_absorption_percent": 20.6}, "structure": {"cell": {"a": 11.205, "b": 3.626, "c": 11.377, "beta": 104.48}, "sites": [["Y", "2e", 0.1861, 0.25, 0.0307], ["As", "2e", 0.3332, 0.25, 0.4391], ["As", "2e", 0.6077, 0.25, 0.1491], ["As", "2e", 0.9508, 0.25, 0.7087], ["S", "2e", 0.1268, 0.25, 0.4452], ["S", "2e", 0.2525, 0.25, 0.7938], ["S", "2e", 0.6105, 0.25, 0.425], ["S", "2e", 0.619, 0.25, 0.9531], ["S", "2e", 0.7759, 0.25, 0.7728], ["S", "2e", 0.9683, 0.25, 0.1145]], "relaxed_in": "r²SCAN+rVV10", "starting_structure": "a guess, made by putting other elements into a known structure and scaling its cell"}, "ground_state": {"method": "r²SCAN+rVV10", "program": "dft", "energy_above_hull_meV_per_atom": 43, "magnetic_order": "none"}, "notes_on_the_results": {"notes": ["Every transition is moved up by 0.50 eV, which makes the least direct gap 1.34 eV, as in HSE06. That is also its band gap.", "The transition across r²SCAN+rVV10's least direct gap, at a point near k = (0.29, 0, 0.18), is forbidden or nearly so: its Kane energy 2|p|²/m is under 0.01 eV. The first transition at that point whose mean Kane energy is 1 eV or more lies 0.81 eV higher.", "Direct absorption that is under 1 per μm, but can still matter in a thick piece, begins at the least direct gap of 1.34 eV.", "Some polarisation reaches 1 per μm at 1.79 eV, and at 1.99 eV all of them do, a spread of 0.19 eV. The first polarisation lies at 4° from a and the last along b, 90° apart.", "Up to 8 eV, the mean ε₂, smoothed by 0.1 eV, has a peak of 14 at 4.7 eV.", "Light of 589 nm lies above the direct gap, so the index there is the real part of a complex one, which we haven't tested and which can change fast with the wavelength. The mean index rises by 0.2326 from 656 to 486 nm, for an Abbe number of 11.5, which doesn't count, since the crystal absorbs at or near those wavelengths.", "Sunlight (AM1.5G) offers 35.1 mA/cm² above the band gap of 1.34 eV, of which a film 500 nm thick on a mirror, with no reflection at its front, absorbs 21.8. With only the radiative loss of a perfect absorber with that gap, a film's efficiency would be 20.6%.", "The remaining notes are on the crystal's structure and ground state.", "At its size, the gap in r²SCAN+rVV10 is typically 20 to 40% too narrow, by our tests, and can be under half the real one."]}, "run_times": {"this_property": ["HSE06 single point with band energies (20 atoms, 32 k-points, bands at 2 k-points): 32 s on 32 vCPUs (AMD EPYC).", "r²SCAN+rVV10 single point with independent-particle optics, 2 runs (20 atoms, 72 k-points): 23 s (1 k-point for the optics, 39 empty bands) and 4.7 min (94 empty bands, k·p interpolation between the k-points) on 16 vCPUs (AMD EPYC).", "Together these used 99 vCPU-minutes."]}}